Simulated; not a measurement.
{"title": "NH₃ replacing F on (*Ge)₃GeF, on Ge(111), with one F on each top Ge atom", "sort": "exchange of an end group", "process": "chemical etching, by neutral molecules or atoms in a vacuum, with no ions, light or solvent", "equation": "(*Ge)₃GeF + NH₃(g) → (*Ge)₃Ge(NH₂) + HF(g)", "notation": "A star marks an atom that is bound to the rest of the solid, a dot a dangling bond, and (g) one molecule or atom in the gas.", "surface": "Ge(111), with one F on each top Ge atom. It was made from the H-ended face, with F in place of each H.", "molecules": ["NH₃, ammonia"], "series": [{"series": "A molecule breaks one of a surface atom's bonds (the proton's relay: none; the surface: Ge(111), with one F on each top Ge atom; the site: 1; the bond: to F; the atom's end groups: F; the atom's bonds to the solid: 3)", "what_changes": "the etchant", "here": "NH₃"}, {"series": "A molecule breaks one of a surface atom's bonds (the etchant: NH₃; the proton's relay: none; the atom's end groups: F; the atom's bonds to the solid: 3; the kind of bond: an end group's)", "what_changes": "the surface and its site", "here": "Ge(111), with one F on each top Ge atom; site 1; (*Ge)₃GeF; bond to F"}, {"series": "A molecule breaks one of a surface atom's bonds (the etchant: NH₃; the proton's relay: none; the surface: Ge(111), with one X on each top Ge atom; the site: 1; the bond: to X; the atom's end groups: X; the atom's bonds to the solid: 3)", "what_changes": "the halogen X", "here": "F"}], "method": {"slab": "The slab was cut from the bulk crystal, with 3 bilayers and an H-capped back. The lowest bilayer and its H are held. For this record DFT relaxed all but the 27 held atoms of the slab's 72 (Ge₅₄H₉F₉), in a periodic cell of 12.00 by 12.00 Å at 120° (1.25 nm²) that is 25 Å high.", "dft": "Plane-wave PAW DFT, with a cutoff of 570 eV (around which the plane waves fade out), a 2×2 mesh of k-points shifted from Γ by 0.5 and 0.5 of a step, Gaussian smearing of 0.01 eV and a dipole correction. Each gas is one molecule in a box, at the same cutoff. Structures were converged on r²SCAN+rVV10's own forces, to 0.03 eV/Å unless a doubt says otherwise, by our optimiser, in which a learned potential only chooses the next point. Each energy is then a single point with a search for lower electronic states, magnetic ones included. The values in HSE06-D3(BJ), rev-vdW-DF2, RPBE and ωB97M-V are such single points on r²SCAN+rVV10's structures, and not those methods' own minima or saddles. RPBE has no dispersion term, so can put a state that dispersion binds, as it does a large adsorbed molecule, far too high.", "search": "Paths were searched with the potential PET-MAD (PET-MAD-S 1.6, learned from r²SCAN without spin), with D3(BJ) added. From 1 choice of reacting atoms it relaxed 112 poses with the bonds half made, tried to climb from 16 of them to saddles, and drove the bonds from 10 other starts, and found 16 paths, repeats included. 3 of the lowest paths were then tried in DFT. The record gives one that runs downhill from the gas if there is one, and otherwise the lowest, preferring those without side reactions. Each saddle has a negative curvature in DFT, and was followed down on both sides. A lower path, or another reaction altogether, may exist. Any barrier between the gas and the path's start wasn't searched for in DFT. Beside those counts, a second search from 33 new starts, with another learned potential, offered DFT two further paths. The lowest product was also sought by a second search, from new starts.", "zero_point_terms": "They are harmonic, from the vibrations of 11 atoms at and around the reacting bonds, with all the others held.", "warnings": "The optimiser's points go through the program's interface for dynamics, which can warn of a trajectory's energy whenever the search jumps to an unrelated structure. A real change of electronic state at a given structure shows against its single point, and is then listed as a doubt."}, "known_errors": ["Where 17 saddles from the same search were set against experiments, mostly for small molecules on silicon and metals, r²SCAN+rVV10's energy from the gas was off by 0.38 eV on average (70% of their mean size), and too low in 16. Against seven measured activation energies of eliminations from silanes, halodisilanes and germanes in the gas, r²SCAN+rVV10 with zero-point terms was off by 0.18 eV on average (8%), and missed our mark on the changes between like reactions (0.28 eV off, or about 100% of their mean size). On those molecules ωB97M-V (7%) and CCSD(T) (5%) met our marks. The highest step of one atom's removal didn't predict the measured activation energies of eight whole etches of Si and SiO₂, and missed our mark. Three of those, all by halogens or their atoms, had a stage for which no path to a stable product was found, and the other five were off by 0.8 eV on average (about 80%).", "In a random 44 steps with a whole barrier, a harder search from another seed moved that by a mean 0.04 eV (3%), and lowered no highest saddle by over 0.05 eV, but in two it found only a barrier 0.3 or 0.5 eV (5 or 48%) higher. Of eight with a partial or stray path, it lowered one by 1.05 eV (75% of those barriers' mean). Of 11 with no barrier, it gave a saddle in one. ", "Energies are electronic ones, extrapolated to no smearing, with no zero-point, thermal or entropy terms and no spin–orbit coupling. They hold for this slab and coverage, and the slab's size wasn't varied for this case."], "doubts": ["Some of these results are doubtful; see the notes after them."], "reacting_bonds": {"mechanism_searched": "The reacting Ge atom gains NH₂, and the F atom from which it parts gains H.", "site_and_mechanism": "directly", "bonds_to_form": ["Ge46–N73", "F64–H74"], "bonds_to_break": ["N73–H74", "Ge46–F64"]}, "outcome": "Two saddles were found on the path. The step's largest rise is from intermediate 2 to the products apart.", "values": [{"quantity": "barrier", "definition": "The energy of saddle 2 less that of intermediate 2. It's the path's largest rise from a minimum to a later saddle.", "eV": {"r²SCAN+rVV10": 0.6, "HSE06-D3(BJ)": 0.51, "rev-vdW-DF2": 0.62, "RPBE": 0.49, "ωB97M-V": 0.57}, "agreement": "The slab's 4 methods with dispersion span 0.11 eV, or 18% of r²SCAN+rVV10's value.", "zero_point_term_to_add_eV": {"r²SCAN+rVV10": -0.08}}, {"quantity": "saddle's energy from the gas", "definition": "The energy of saddle 2 less that of the reactants apart. It's negative where the saddle lies below the gas's level.", "eV": {"r²SCAN+rVV10": -0.25, "HSE06-D3(BJ)": -0.25, "rev-vdW-DF2": -0.24, "RPBE": 0.25, "ωB97M-V": -0.21}, "agreement": "The slab's 4 methods with dispersion agree on the sign, and span 0.04 eV, or 16% of r²SCAN+rVV10's value. RPBE, without dispersion, has the opposite sign to r²SCAN+rVV10.", "zero_point_term_to_add_eV": {"r²SCAN+rVV10": 0.05}}, {"quantity": "reverse barrier", "definition": "The energy of saddle 1 less that of intermediate 2. It's the largest such rise on the way back from the path's end.", "eV": {"r²SCAN+rVV10": 0.21, "HSE06-D3(BJ)": 0.23, "rev-vdW-DF2": 0.18, "RPBE": 0.21, "ωB97M-V": 0.19}, "agreement": "The slab's 4 methods with dispersion span 0.05 eV, or 24% of r²SCAN+rVV10's value.", "zero_point_term_to_add_eV": {"r²SCAN+rVV10": -0.02}}, {"quantity": "largest rise", "definition": "Each method's own largest rise from one state to a later one, between the reactants and the products, among the states that it calculated. In r²SCAN+rVV10 it's from intermediate 2 to the products apart.", "eV": {"r²SCAN+rVV10": 1.08, "HSE06-D3(BJ)": 0.86, "rev-vdW-DF2": 1.04, "RPBE": 0.55, "ωB97M-V": 0.95}, "agreement": "The slab's 4 methods with dispersion span 0.22 eV, or 20% of r²SCAN+rVV10's value.", "zero_point_term_to_add_eV": {"r²SCAN+rVV10": -0.19}}, {"quantity": "adsorption energy", "definition": "The energy of the path's start less that of the reactants apart. It's negative where the gas binds, before it reacts. Only places near the reacting sites were searched.", "eV": {"r²SCAN+rVV10": -0.85, "HSE06-D3(BJ)": -0.75, "rev-vdW-DF2": -0.83, "RPBE": -0.22, "ωB97M-V": -0.76}, "agreement": "The slab's 4 methods with dispersion agree on the sign, and span 0.10 eV, or 12% of r²SCAN+rVV10's value. RPBE, without dispersion, has the same sign as r²SCAN+rVV10.", "zero_point_term_to_add_eV": {"r²SCAN+rVV10": 0.14}}, {"quantity": "reaction energy", "definition": "The energy of the products apart less that of the reactants apart. It's negative where the step releases energy. The surface after was relaxed from this path's end, and may not be in its lowest form.", "eV": {"r²SCAN+rVV10": 0.23, "HSE06-D3(BJ)": 0.11, "rev-vdW-DF2": 0.18, "RPBE": 0.31, "ωB97M-V": 0.17}, "agreement": "The slab's 4 methods with dispersion agree on the sign, and span 0.12 eV, or 52% of r²SCAN+rVV10's value. RPBE, without dispersion, has the same sign as r²SCAN+rVV10.", "zero_point_term_to_add_eV": {"r²SCAN+rVV10": -0.06}}, {"quantity": "reaction energy before anything leaves", "definition": "The energy of the path's end less that of the reactants apart.", "eV": {"r²SCAN+rVV10": -0.3, "HSE06-D3(BJ)": -0.3, "rev-vdW-DF2": -0.29, "RPBE": 0.2, "ωB97M-V": -0.26}, "agreement": "The slab's 4 methods with dispersion agree on the sign, and span 0.04 eV, or 13% of r²SCAN+rVV10's value. RPBE, without dispersion, has the opposite sign to r²SCAN+rVV10.", "zero_point_term_to_add_eV": {"r²SCAN+rVV10": 0.05}}, {"quantity": "desorption energy of what leaves", "definition": "The energy of the products apart less that of the path's end. It includes the surface's relaxation afterwards, and no barrier to it was searched for.", "eV": {"r²SCAN+rVV10": 0.53, "HSE06-D3(BJ)": 0.4, "rev-vdW-DF2": 0.47, "RPBE": 0.11, "ωB97M-V": 0.43}, "agreement": "The slab's 4 methods with dispersion agree on the sign, and span 0.13 eV, or 25% of r²SCAN+rVV10's value. RPBE, without dispersion, has the same sign as r²SCAN+rVV10.", "zero_point_term_to_add_eV": {"r²SCAN+rVV10": -0.11}}], "rate_constants": {"about": "log₁₀ of rates in s⁻¹ over one saddle at one site, by harmonic transition-state theory. Each takes its method's energies, and r²SCAN+rVV10's quantum vibrations of the atoms that the zero-point terms cover, with those under 50 cm⁻¹ raised to that. The spread is that of the methods with dispersion. It isn't the whole error, since tunnelling, other paths, anharmonic motion and the other atoms' entropy are left out. None is given where a barrier is too low for the theory, or from a molecule that the method binds by under 3kT. They haven't been checked against measurements, and aren't rates of growth or etching.", "tables": [{"of": "From the gas over saddle 2. It's for a free site and an ideal gas at 1 Torr, and holds while adsorbed molecules mostly desorb again. None is given where they would mostly fill the site. The products lie above this saddle, so the whole step can be far slower.", "rates": [{"celsius": 250, "log10_per_second": {"r²SCAN+rVV10": 3.8, "HSE06-D3(BJ)": 3.7, "rev-vdW-DF2": 3.7, "RPBE": -1.1, "ωB97M-V": 3.4}, "spread_in_decades": 0.4}, {"celsius": 600, "log10_per_second": {"r²SCAN+rVV10": 3.0, "HSE06-D3(BJ)": 3.0, "rev-vdW-DF2": 2.9, "RPBE": 0.1, "ωB97M-V": 2.8}, "spread_in_decades": 0.2}]}, {"of": "From intermediate 2 over saddle 2. The products lie above this saddle, so the whole step can be far slower.", "rates": [{"celsius": 25, "log10_per_second": {"r²SCAN+rVV10": 3.8, "HSE06-D3(BJ)": 5.4, "rev-vdW-DF2": 3.5, "RPBE": 5.7, "ωB97M-V": 4.2}, "spread_in_decades": 1.9}, {"celsius": 250, "log10_per_second": {"r²SCAN+rVV10": 7.6, "HSE06-D3(BJ)": 8.5, "rev-vdW-DF2": 7.4, "RPBE": null, "ωB97M-V": 7.8}, "spread_in_decades": 1.1}, {"celsius": 600, "log10_per_second": {"r²SCAN+rVV10": 9.6, "HSE06-D3(BJ)": 10.2, "rev-vdW-DF2": 9.5, "RPBE": null, "ωB97M-V": 9.8}, "spread_in_decades": 0.7}]}, {"of": "Backwards from intermediate 2 over saddle 1. The molecule can desorb instead, so this doesn't rank gases by how readily they react.", "rates": [{"celsius": 25, "log10_per_second": {"r²SCAN+rVV10": 9.3, "HSE06-D3(BJ)": 9.1, "rev-vdW-DF2": 9.9, "RPBE": 9.4, "ωB97M-V": 9.8}, "spread_in_decades": 0.8}, {"celsius": 250, "log10_per_second": {"r²SCAN+rVV10": 10.9, "HSE06-D3(BJ)": 10.8, "rev-vdW-DF2": 11.2, "RPBE": 10.9, "ωB97M-V": 11.1}, "spread_in_decades": 0.4}, {"celsius": 600, "log10_per_second": {"r²SCAN+rVV10": 11.7, "HSE06-D3(BJ)": 11.6, "rev-vdW-DF2": 11.9, "RPBE": 11.7, "ωB97M-V": 11.8}, "spread_in_decades": 0.3}]}]}, "notes": ["Where two minima follow each other on the path, the saddle between them wasn't located. They can differ in conformation or in bonding.", "A separate search over sites and conformers found no product of this equation alone that lies more than 0.05 eV below this path's."], "states": {"about": "All of these are r²SCAN+rVV10's, unless a key names another method. An atom's number is its place in the cell, and a bonded neighbour is any atom within about 1.3 times the sum of the covalent radii, which at a saddle can be a mere contact. Energies count from the surface before the step, with any arriving gas far away. An imaginary wavenumber is from DFT's curvature along a direction that the optimiser's model gave, so its size is a lower limit. Stiff vibrations are the harmonic ones above 1300 cm⁻¹, of the atoms around the reacting bonds alone. Bader's charges are left out where their basins were doubtful, and on a slab with covalent bonds between like atoms, where their signs can mislead. Löwdin's are on another scale, and are too positive by the electrons that their orbitals miss, as their mean shows. A slab's gap and edges are those of the whole thin slab at its k-points, surface states and underside included, so they aren't the material's own. Those points omit Γ, so they can overstate even the slab's gap, and serve only to compare states. Where a molecule has no bound empty level, its LUMO is a state of its box. The dipole is the whole cell's, and is positive where its positive end is on top.", "in_order": [{"state": "the surface before the step", "is": "a minimum", "lengths_Å": {"Ge46–F64": 1.73}, "bonded_neighbours_Å": {"Ge46": "F64 1.73, Ge40 2.43, Ge39 2.43, Ge37 2.43", "F64": "Ge46 1.73"}, "loewdin_charges_e": {"Ge46": 0.65, "F64": -0.45, "mean of all atoms": 0.03}, "gap_eV": {"r²SCAN+rVV10": 1.37, "HSE06-D3(BJ)": 1.73}, "band_edges_from_the_vacuum_eV": {"r²SCAN+rVV10": {"highest_filled": -7.38, "lowest_empty": -6.01}, "HSE06-D3(BJ)": {"highest_filled": -7.7, "lowest_empty": -5.97}}, "dipole_e_Å": -1.93}, {"state": "the arriving gas", "is": "a molecule of NH₃", "lengths_Å": {"N73–H74": 1.01}, "stiff_vibrations_per_cm": [1670, 1671, 3475, 3592, 3594], "bonded_neighbours_Å": {"N73": "H76 1.01, H74 1.01, H75 1.01", "H74": "N73 1.01"}, "loewdin_charges_e": {"N73": -0.82, "H74": 0.33, "mean of all atoms": 0.04}, "homo_lumo_gap_eV": {"r²SCAN+rVV10": 6.23, "HSE06-D3(BJ)": 6.76}}, {"state": "the path's start", "is": "a minimum", "energy_eV": -0.85, "lengths_Å": {"Ge46–N73": 2.07, "F64–H74": 2.23, "N73–H74": 1.02, "Ge46–F64": 1.85}, "stiff_vibrations_per_cm": [1322, 1630, 1633, 3346, 3421, 3521], "bonded_neighbours_Å": {"Ge46": "F64 1.85, N73 2.07, Ge40 2.44, Ge37 2.45, Ge39 2.56", "F64": "Ge46 1.85", "N73": "H74 1.02, H75 1.02, H76 1.02, Ge46 2.07", "H74": "N73 1.02"}, "loewdin_charges_e": {"Ge46": 0.68, "F64": -0.53, "N73": -0.62, "H74": 0.38, "mean of all atoms": 0.03}, "gap_eV": {"r²SCAN+rVV10": 1.3, "HSE06-D3(BJ)": 1.66}, "dipole_e_Å": -1.23}, {"state": "saddle 1", "is": "a saddle", "energy_eV": -0.64, "lengths_Å": {"Ge46–N73": 2.02, "F64–H74": 2.14, "N73–H74": 1.02, "Ge46–F64": 2.21}, "angles_deg": {"H74–N73–Ge46": 106, "F64–Ge46–N73": 76, "N73–H74–F64": 107, "Ge46–F64–H74": 70}, "imaginary_wavenumber_per_cm": 142, "stiff_vibrations_per_cm": [1311, 1621, 1629, 3361, 3456, 3492], "bonded_neighbours_Å": {"Ge46": "N73 2.02, F64 2.21, Ge40 2.42, Ge37 2.43, Ge39 2.49", "F64": "Ge46 2.21, Ge50 2.24", "N73": "H74 1.02, H75 1.02, H76 1.02, Ge46 2.02", "H74": "N73 1.02"}, "loewdin_charges_e": {"Ge46": 0.52, "F64": -0.57, "N73": -0.6, "H74": 0.39, "mean of all atoms": 0.03}, "gap_eV": {"r²SCAN+rVV10": 1.31, "HSE06-D3(BJ)": 1.68}, "dipole_e_Å": -1.2, "other_bonds_since_the_reactants": "Ge50–F64 formed"}, {"state": "intermediate 1", "is": "a minimum", "energy_eV": -0.84, "lengths_Å": {"Ge46–N73": 2.01, "F64–H74": 1.84, "N73–H74": 1.03, "Ge46–F64": 3.0}, "other_bonds_since_the_reactants": "Ge50–F64 formed"}, {"state": "intermediate 2", "is": "a minimum", "energy_eV": -0.85, "lengths_Å": {"Ge46–N73": 2.01, "F64–H74": 1.87, "N73–H74": 1.03, "Ge46–F64": 2.98}, "stiff_vibrations_per_cm": [1305, 1618, 1641, 3296, 3444, 3494], "bonded_neighbours_Å": {"Ge46": "N73 2.01, Ge39 2.41, Ge40 2.43, Ge37 2.44", "F64": "Ge47 1.87", "N73": "H76 1.02, H75 1.02, H74 1.03, Ge46 2.01", "H74": "N73 1.03"}, "loewdin_charges_e": {"Ge46": 0.37, "F64": -0.54, "N73": -0.6, "H74": 0.38, "mean of all atoms": 0.03}, "gap_eV": {"r²SCAN+rVV10": 1.37, "HSE06-D3(BJ)": 1.73}, "dipole_e_Å": -1.23, "other_bonds_since_the_reactants": "Ge47–F64 formed"}, {"state": "saddle 2", "is": "a saddle", "energy_eV": -0.25, "lengths_Å": {"Ge46–N73": 1.88, "F64–H74": 1.0, "N73–H74": 1.52, "Ge46–F64": 3.1}, "angles_deg": {"H74–N73–Ge46": 96, "F64–Ge46–N73": 53, "N73–H74–F64": 162, "Ge46–F64–H74": 48}, "imaginary_wavenumber_per_cm": 49, "stiff_vibrations_per_cm": [1569, 2528, 3454, 3540], "bonded_neighbours_Å": {"Ge46": "N73 1.88, Ge39 2.42, Ge40 2.42, Ge37 2.46", "F64": "H74 1.00", "N73": "H75 1.02, H76 1.02, Ge46 1.88", "H74": "F64 1.00"}, "loewdin_charges_e": {"Ge46": 0.44, "F64": -0.49, "N73": -0.73, "H74": 0.43, "mean of all atoms": 0.03}, "gap_eV": {"r²SCAN+rVV10": 1.38, "HSE06-D3(BJ)": 1.74}, "dipole_e_Å": -1.6}, {"state": "the path's end", "is": "a minimum", "energy_eV": -0.3, "lengths_Å": {"Ge46–N73": 1.88, "F64–H74": 1.0, "N73–H74": 1.53, "Ge46–F64": 3.14}, "stiff_vibrations_per_cm": [1570, 2534, 3465, 3546], "bonded_neighbours_Å": {"Ge46": "N73 1.88, Ge39 2.42, Ge40 2.42, Ge37 2.45", "F64": "H74 1.00", "N73": "H76 1.02, H75 1.02, Ge46 1.88", "H74": "F64 1.00"}, "loewdin_charges_e": {"Ge46": 0.43, "F64": -0.48, "N73": -0.73, "H74": 0.43, "mean of all atoms": 0.03}, "gap_eV": {"r²SCAN+rVV10": 1.39, "HSE06-D3(BJ)": 1.75}, "dipole_e_Å": -1.57}, {"state": "the surface after the step", "is": "a minimum", "lengths_Å": {"Ge46–N73": 1.82}, "stiff_vibrations_per_cm": [1561, 3510, 3609], "bonded_neighbours_Å": {"Ge46": "N73 1.82, Ge40 2.43, Ge39 2.43, Ge37 2.45", "N73": "H76 1.01, H75 1.01, Ge46 1.82"}, "loewdin_charges_e": {"Ge46": 0.48, "N73": -0.78, "mean of all atoms": 0.03}, "gap_eV": {"r²SCAN+rVV10": 1.38, "HSE06-D3(BJ)": 1.73}, "band_edges_from_the_vacuum_eV": {"r²SCAN+rVV10": {"highest_filled": -6.85, "lowest_empty": -5.47}, "HSE06-D3(BJ)": {"highest_filled": -7.17, "lowest_empty": -5.43}}, "dipole_e_Å": -1.56}, {"state": "the leaving gas", "is": "a molecule of HF", "lengths_Å": {"F64–H74": 0.92}, "stiff_vibrations_per_cm": [4095], "bonded_neighbours_Å": {"F64": "H74 0.92", "H74": "F64 0.92"}, "loewdin_charges_e": {"F64": -0.46, "H74": 0.53, "mean of all atoms": 0.04}, "homo_lumo_gap_eV": {"r²SCAN+rVV10": 9.74, "HSE06-D3(BJ)": 10.74}}]}, "structures": {"about": "Positions in Å of the reacting groups and the atoms that hold them, with the vacuum along +z. The minima and saddles are r²SCAN+rVV10's. The slab is periodic in its plane, so two bonded atoms may be printed a cell apart.", "the path's start": "Ge37 2.00 8.05 14.07; Ge39 4.01 4.79 13.97; Ge40 6.02 8.06 14.07; Ge46 4.01 7.10 15.08; Ge50 6.04 10.37 14.85; F64 3.99 8.54 16.24; N73 4.04 6.07 16.87; H74 4.08 6.78 17.60; H75 3.21 5.49 16.99; H76 4.84 5.44 16.95", "saddle 1": "Ge37 1.99 8.09 14.06; Ge39 3.97 4.71 13.95; Ge40 6.08 8.02 13.99; Ge46 4.04 7.03 14.82; Ge50 5.84 10.21 14.99; F64 4.26 8.94 15.93; N73 4.06 6.46 16.76; H74 4.12 7.31 17.31; H75 3.21 5.94 17.00; H76 4.85 5.84 16.95", "saddle 2": "Ge37 2.09 8.08 14.24; Ge39 4.03 4.60 13.95; Ge40 6.01 8.06 14.00; Ge46 4.11 6.84 14.86; Ge50 6.00 10.36 14.80; F64 2.82 8.71 16.96; N73 4.30 6.72 16.73; H74 3.43 7.92 17.05; H75 3.93 5.85 17.10; H76 5.27 6.81 17.02", "the path's end": "Ge37 2.06 8.05 14.28; Ge39 4.02 4.61 13.98; Ge40 6.01 8.07 13.98; Ge46 4.11 6.86 14.87; Ge50 5.99 10.36 14.77; F64 2.10 8.07 16.95; N73 4.24 6.78 16.74; H74 2.96 7.56 17.06; H75 4.21 5.83 17.10; H76 5.09 7.22 17.10"}, "notes_on_the_results": {"doubts": ["At saddle 2 none of the step's own bonds is clearly forming or breaking: each is either well beyond a bond's length or little changed by the unstable mode, in which F64 moves most. So it's either a very loose saddle or that of another motion on the way, such as a group's turning. Values that rest on it are this path's, and a better path may lie lower."]}, "run_times": ["r²SCAN+rVV10 relaxation, with the learned potential PET-MAD choosing the steps, 10 runs (72 to 76 atoms): 61 to 400 s each on 16 vCPUs (AMD EPYC, Intel Xeon).", "r²SCAN+rVV10 single point, with a search for lower electronic states, 16 runs (72 to 76 atoms): 109 to 675 s each on 16 vCPUs (AMD EPYC, Intel Xeon).", "search for the step's paths with the learned potential PET-MAD and D3(BJ) (76 atoms): 943 s on 16 vCPUs (AMD EPYC).", "starts for a second search with the learned potential PET-MAD and D3(BJ) (76 atoms): 323 s on 8 vCPUs (AMD EPYC).", "searches for saddles and their ends with a learned potential, and not DFT (76 atoms): 57 s on one shared H100.", "single points on a second search's paths with the learned potential PET-MAD and D3(BJ) (76 atoms): 98 s on 4 vCPUs (AMD EPYC).", "r²SCAN+rVV10 relaxation of a molecule in the DFT code, with the learned potential PET-MAD choosing the steps, 2 runs (2 to 4 atoms): 18 to 20 s each on 8 vCPUs (AMD EPYC).", "r²SCAN+rVV10 single point of a molecule in the DFT code, with a search for lower electronic states, 2 runs (2 to 4 atoms): 11 to 17 s each on 8 vCPUs (AMD EPYC).", "r²SCAN+rVV10 search for saddles and their ends in the DFT code, with the learned potential PET-MAD choosing the steps (76 atoms): 9,052 s on 16 vCPUs (Intel Xeon).", "search for the lowest product with the learned potential PET-MAD and D3(BJ) (76 atoms): 179 s on 16 vCPUs (AMD EPYC).", "first guesses at the step's saddles with the learned potential PET-MAD and D3(BJ) (76 atoms): 179 s on 16 vCPUs (Intel Xeon).", "relaxations with a learned potential, and not DFT (74 atoms): 16 s on one shared H100.", "checks of the proposed structures with the learned potential PET-MAD and D3(BJ) (76 atoms): 19 s on 8 vCPUs (Intel Xeon).", "rev-vdW-DF2 single point of a molecule in the DFT code, with a search for lower electronic states, 2 runs (2 to 4 atoms): 15 to 16 s each on 8 vCPUs (AMD EPYC).", "RPBE single point of a molecule in the DFT code, with a search for lower electronic states, 2 runs (2 to 4 atoms): 8 to 9 s each on 8 vCPUs (AMD EPYC).", "HSE06-D3(BJ) single point of a molecule in the DFT code, with a search for lower electronic states, 2 runs (2 to 4 atoms): 13 to 16 s each on 8 vCPUs (AMD EPYC).", "ωB97M-V single point of a molecule in the DFT code, with a search for lower electronic states, 2 runs (2 to 4 atoms): 42 to 43 s each on 8 vCPUs (AMD EPYC).", "rev-vdW-DF2 single point, with a search for lower electronic states (72 atoms): 90 s on 16 vCPUs (AMD EPYC).", "RPBE single point, with a search for lower electronic states (72 atoms): 95 s on 16 vCPUs (Intel Xeon).", "HSE06-D3(BJ) single point, with a search for lower electronic states (72 atoms): 27 s on one H100.", "ωB97M-V single point, with a search for lower electronic states (72 atoms): 59 s on one H100.", "rev-vdW-DF2 single points on 6 structures in the DFT code, with a search for lower electronic states (76 atoms): 956 s on 16 vCPUs (AMD EPYC).", "RPBE single points on 6 structures in the DFT code, with a search for lower electronic states (76 atoms): 1,044 s on 16 vCPUs (Intel Xeon).", "HSE06-D3(BJ) single points on 6 structures in the DFT code, with a search for lower electronic states (76 atoms): 4,524 s on 16 vCPUs (AMD EPYC).", "ωB97M-V single points on 6 structures in the DFT code, with a search for lower electronic states (76 atoms): 361 s on one H100.", "r²SCAN+rVV10 force constants by finite differences in the DFT code, 7 runs (72 to 76 atoms): 1,238 to 2,079 s each on 16 vCPUs (AMD EPYC 9755, Intel Xeon 6975P-C).", "r²SCAN+rVV10 force constants by finite differences in the DFT code, 2 runs (2 to 4 atoms): 36 to 72 s each on 8 vCPUs (AMD EPYC)."]}